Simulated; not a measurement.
{"formula": "K2YbP4O12", "space_group": "I-4", "property": "refractive index and optical absorption", "method": {"name": "r²SCAN by independent particles, moved to HSE06's gap, without excitons, local fields, phonons or spin–orbit coupling", "program": "dft", "known_error": "We have no test on compounds of ytterbium, and in our tests on 54 other crystals with direct gaps over 1.2 eV, it missed the refractive index measured below the gap by 3% on average."}, "notes": ["The onsets share the error of HSE06's gap. In our tests on two compounds of divalent ytterbium, HSE06's gap without spin–orbit coupling was 0.3 and 0.85 eV narrower than the measured one.", "HSE06 puts ytterbium's filled 4f levels too high, so a gap that starts from them is too narrow, and far too narrow with the coupling.", "The remaining notes are on the crystal's structure and ground state.", "r²SCAN binds trivalent Yb too weakly, by about 0.6 eV for each Yb atom beyond its usual error, and divalent YbCl₂ by 0.4, in our tests against measurement.", "r²SCAN puts ytterbium's filled 4f states too high, so the real gap may be much wider than r²SCAN's.", "With spin–orbit coupling a gap in r²SCAN is usually too narrow, so it needn't be nearer the real one than the gap without."], "caution": "Some of these results are doubtful; see the notes after them.", "values": {"refractive_index_at_long_wavelengths": 1.58, "electronic_permittivity": 2.51, "refractive_index_at_589_nm": 1.62, "refractive_index_at_589_nm_by_polarisation": {"across c": 1.61, "along c": 1.64}, "birefringence_at_long_wavelengths": 0.017, "birefringence_at_589_nm": 0.028, "abbe_number": null, "onset_of_direct_absorption_at_1_per_μm_eV": 2.46, "onset_above_band_gap_eV": 0.0, "onset_of_direct_absorption_at_10_per_μm_eV": 4.65, "direct_absorption_at_589_nm_per_μm": 0, "efficiency_of_an_ideal_solar_cell_0.5_μm_thick_by_direct_absorption_percent": 11.0}, "structure": {"cell": {"a": 7.358, "c": 9.914}, "sites": [["K", "4e", 0, 0, 0.1733], ["Yb", "2c", 0, 0.5, 0.25], ["P", "8g", 0.1614, 0.2183, 0.5343], ["O", "8g", 0.0523, 0.8053, 0.5694], ["O", "8g", 0.1104, 0.6923, 0.0409], ["O", "8g", 0.1825, 0.7437, 0.3353]], "relaxed_in": "r²SCAN", "starting_structure": "a guess, made by putting other elements into another crystal's structure, and relaxing or resizing it with learned potentials"}, "ground_state": {"method": "r²SCAN", "program": "dft", "energy_above_hull_meV_per_atom": 31, "magnetic_order": "none"}, "notes_on_the_results": {"notes": ["The shift to HSE06's gap, of 2.31 eV, is probably set by d or f levels. It would then be false for the other transitions, and this spectrum far from the real one.", "Every transition is moved up by 2.31 eV, which makes the least direct gap 2.46 eV, as in HSE06. That is also its band gap.", "The transition across r²SCAN's least direct gap, at Γ, is forbidden or nearly so: its Kane energy 2|p|²/m is under 0.01 eV. No transition at that point up to 3.0 eV higher has a mean Kane energy of 1 eV.", "The polarisations' onsets lie close together: their spread, from where one reaches 1 per μm to where all do, is 0.01 eV.", "Up to 9 eV, the mean ε₂, smoothed by 0.1 eV, has peaks of 0.37 at 2.6 eV, 0.64 at 4.7 eV and 0.22 at 7.4 eV.", "The mean index rises by 0.0587 from 656 to 486 nm, for an Abbe number of 10.6, which doesn't count, since the crystal absorbs at or near those wavelengths.", "Sunlight (AM1.5G) offers 6.7 mA/cm² above the band gap of 2.46 eV, of which a film 500 nm thick on a mirror, with no reflection at its front, absorbs 5.5. With only the radiative loss of a perfect absorber with that gap, a film's efficiency would be 11.0%. That is as uncertain as the absorption near the edge.", "The shift exceeds the gap that it corrects, so the strength of the absorption near the edge is uncertain. r²SCAN misplaces the f levels of Yb, so the transitions from or to them are unreliable.", "Spin–orbit coupling, which is left out, narrows the least direct gap by 0.63 eV, and may move the onsets by as much. The absorption at 589 nm could then be much stronger. A solar cell's efficiency could be far from this one.", "The remaining notes are on the crystal's structure and ground state.", "Spin–orbit coupling takes the ground state's density of states at the Fermi level from 0.00 to 1.08 per eV per atom."]}, "run_times": {"this_property": ["HSE06 single point (19 atoms, 4×4×4 k-mesh): 2.0 min on 16 vCPUs (Intel Xeon).", "r²SCAN single point with independent-particle optics (19 atoms, 5×5×5 k-mesh, 130 bands, k·p interpolation between the k-points): 1.8 min on 4 vCPUs (Intel Xeon).", "r²SCAN single point with independent-particle optics (19 atoms, 5×5×5 k-mesh, 1 k-point for the optics, 28 empty bands): 50 s on 4 vCPUs (Intel Xeon).", "Together these used 43 vCPU-minutes."]}}